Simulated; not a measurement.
{"formula": "Na2PbO2", "space_group": "Pbcn", "property": "relaxed structure and formation energy", "method": {"name": "r²SCAN", "program": "dft", "known_error": "On oxides and halides in our tests, it missed measured formation enthalpies by 0.07 eV per atom and volumes by 1% on average. Its competing phases and elements may have used any of our builds. Put on one zero, their energies agreed within 0.13 meV per atom in nine of ten, but about one magnetic run in fifty ended in another state."}, "notes": ["A learned potential took the relaxation's first steps, and DFT finished it. No distortion of lower symmetry was looked for, except any that an order of spins or orbitals brings, so the crystal may be unstable against one.", "The values with spin–orbit coupling rest on a further run, with no atom moved. All the others leave it out. In our tests on four compounds of Pb, formation energies lay 0.12 eV per atom below measured enthalpies on average without the coupling, and 0.03 below with it.", "The hull is built from a list of measured and predicted phases of these elements, in the same method. Most of those were relaxed by a learned potential and then loosely by DFT, which in a few left the potential's cell as it was.", "Without spin–orbit coupling, which lowers free atoms of Tl, Pb, Bi and Po, the cohesive energy is too high.", "A label such as Na1 counts that element's sites, in the structure's order.", "The formation energy is relative to bcc Na, fcc Pb and O₂ molecules.", "The gap in r²SCAN is typically 20 to 30% too narrow, by our tests."], "values": {"formation_energy_eV_per_atom": -1.449, "energy_above_hull_meV_per_atom": 0, "cohesive_energy_eV_per_atom": 3.58, "band_gap_eV": 2.83, "gap_is_direct": false, "least_direct_gap_eV": 2.85, "density_g_per_cm3": 5.49, "volume_Å3_per_atom": 17.25, "magnetic_order": "none", "formation_energy_with_spin_orbit_eV_per_atom": -1.416, "band_gap_with_spin_orbit_eV": 2.82, "least_direct_gap_with_spin_orbit_eV": 2.84, "dimensions_of_bonding": 3, "is_polar": false, "nearest_neighbours_Å": {"Pb–O": 2.13, "Na–O": 2.24}, "neighbours": {"Na1": "6 O (2 at 2.39, 2 at 2.42 and 2 at 2.69 Å) [NaO₆ octahedron, uneven bonds, angles 80 to 100°]", "Na2": "6 O (2 at 2.37, 2 at 2.61 and 2 at 2.62 Å) [NaO₆ octahedron, uneven bonds, angles 80 to 95°]", "Na3": "3 O (1 at 2.24, 1 at 2.26 and 1 at 2.28 Å) [NaO₃, with angles of 106, 108 and 113°]", "Pb": "3 O (1 at 2.13, 1 at 2.23 and 1 at 2.24 Å) [PbO₃ trigonal pyramid]", "O1": "1 Pb at 2.13 Å and 5 Na at 2.24 to 2.62 Å", "O2": "2 Pb at 2.23 and 2.24 Å and 4 Na at 2.28 to 2.69 Å"}, "shortest_distances_of_other_pairs_Å": {"Na–Na": 3.02, "Na–Pb": 3.32, "Pb–Pb": 3.51}, "lowest_mixture_of_other_formulas": [{"formula": "Na6Pb2O5", "space_group": "P-1", "share_of_atoms": 0.65, "formation_energy_eV_per_atom": -1.433, "structure_is_by_analogy": true}, {"formula": "Na2Pb2O3", "space_group": "C2/c", "share_of_atoms": 0.35, "formation_energy_eV_per_atom": -1.406, "structure_is_from": "our own calculations"}], "energy_above_that_mixture_meV_per_atom": -26}, "structure": {"cell": {"a": 16.845, "b": 6.886, "c": 5.947}, "sites": [["Na", "4c", 0, 0.1217, 0.25], ["Na", "4c", 0, 0.6275, 0.25], ["Na", "8d", 0.1351, 0.3724, 0.083], ["Pb", "8d", 0.1622, 0.1359, 0.5673], ["O", "8d", 0.0857, 0.3535, 0.4358], ["O", "8d", 0.0965, 0.1021, 0.8898]], "relaxed_in": "r²SCAN", "before_relaxation": {"source": "a calculated one from the Materials Project", "space_group": "Pbcn", "cell": {"a": 16.719, "b": 6.886, "c": 5.95}, "sites": [["Na", "4c", 0, 0.123, 0.25], ["Na", "4c", 0, 0.6321, 0.25], ["Na", "8d", 0.1343, 0.3728, 0.0836], ["Pb", "8d", 0.163, 0.1358, 0.5684], ["O", "8d", 0.0857, 0.3533, 0.436], ["O", "8d", 0.0963, 0.1026, 0.8912]]}}, "notes_on_the_results": {"notes": ["Through its 6 O, Na1 shares edges with 8 Na and 4 Pb, and corners with 4 Na (Na–O–Na 154 to 163°) and 2 Pb. Through its 6 O, Na2 shares edges with 10 Na and 2 Pb, and corners with 2 Na (Na–O–Na 163°) and 4 Pb. Through its 3 O, Na3 shares edges with 3 Na, and corners with 5 Na (Na–O–Na 100 to 163°) and 4 Pb. Through its 3 O, Pb shares edges with 3 Na, and corners with 7 Na and 2 Pb (Pb–O–Pb 104°).", "The strongest bonds, judged by their lengths, form a three-dimensional network only if contacts that aren't among the listed neighbours are counted too, of which the shortest is Na–Pb at 3.42 Å.", "Learned potentials relaxed some other structures of this formula and put them higher, and DFT didn't calculate them, so one may still be lower. The nearest are in space groups P-1 and P2_12_12_1, and are estimated to lie about 30 and 45 meV per atom higher.", "The relaxed crystal is itself among the listed phases, one from the Materials Project, and the Materials Project or the COD lists a sample in its space group.", "No moments survive from a start with parallel spins.", "The band gap is indirect, from a point near k = (0, 0.17, 0) to the zone-boundary point k = (0, 0, 0.5). The least direct gap lies at Γ. Here k is in the reciprocal axes of the conventional cell."]}, "run_times": {"relaxation_and_ground_state": ["The learned potential PET-MAD, first guess at the structure, which DFT may not use (40 atoms): 12 s on 4 vCPUs (AMD EPYC).", "r²SCAN single point, 2 runs (40 atoms): 16 s (60 k-points) and 18 s (18 k-points, spin-polarised) on 16 vCPUs (AMD EPYC).", "r²SCAN single point (40 atoms, 12 k-points): 18 s on 4 vCPUs (AMD EPYC).", "r²SCAN relaxation (40 atoms, 18 k-points, 4 steps): 14 s on 16 vCPUs (AMD EPYC).", "r²SCAN single point with band energies, 2 runs (40 atoms, 18 k-points): 13 s (bands at 15 k-points) and 22 s (bands at 36 k-points) on 16 vCPUs (AMD EPYC).", "r²SCAN+SOC single point with band energies (40 atoms, 12 k-points, bands at 12 k-points): 32 s on 16 vCPUs (AMD EPYC).", "Together these used 33 vCPU-minutes."]}}